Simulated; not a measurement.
{"formula": "U2AsN2", "space_group": "P-3m1", "property": "Bader charges", "method": {"name": "r²SCAN, with Bader's analysis of the density", "program": "our DFT code", "known_error": "In our tests on over 100 crystals, our DFT code's and VASP's mean charges of an element differed by 0.01 e in the median, and by about 0.3 e at most, in perchlorates, where our DFT code's match a calculation with all the electrons."}, "notes": ["A Bader charge is not an oxidation state: in a salt it's usually smaller, and in an alloy it also counts how the atoms share the space.", "Our own script averages the atoms' charges, and gives any maximum of the density on a bond between two like atoms of a non-metal or metalloid to those atoms.", "Electrons between the atoms, as in an electride, count as an atom's unless the density has a maximum there.", "The values leave out spin–orbit coupling.", "The remaining notes are on the crystal's structure and ground state.", "A partly filled 5f shell has several states in r²SCAN, and a calculation can end in one that is up to 0.1 eV per atom above the lowest, with another gap and another ranking of the magnetic orders. In our tests, r²SCAN's volumes for metals with moments on uranium ran from 4% too small to 7% too large. In our tests against measurement, r²SCAN bound U₂N₃ too strongly, by 0.12 to 0.15 eV per atom, though it had UN's formation energy right.", "DFT can miss strong correlation in the 5f bands of uranium, so the real states at the Fermi level may be quite different.", "r²SCAN can give a metal moments that are too large, or that the real one lacks, and can choose the wrong order."], "caution": "The crystal's structure or ground state is in some doubt; see the notes after the results.", "values": {"mean_charges_e": {"U": 2.14, "As": -1.22, "N": -1.53}, "mean_basin_volumes_Å3": {"U": 17.9, "As": 25.7, "N": 12.7}}, "structure": {"cell": {"a": 3.84, "c": 6.803}, "sites": [["U", "2d", "1/3", "2/3", 0.2915], ["As", "1a", 0, 0, 0], ["N", "2d", "1/3", "2/3", 0.6265]], "relaxed_in": "r²SCAN", "starting_structure": "a calculated one from the Materials Project"}, "ground_state": {"method": "r²SCAN", "program": "our DFT code", "energy_above_hull_meV_per_atom": 0, "magnetic_order": "ferromagnetic"}, "notes_on_the_results": {"notes": ["The remaining notes are on the crystal's structure and ground state.", "Learned potentials relaxed some other structures of this formula and put them higher, and DFT didn't calculate them, so one may still be lower.", "The ground state's moments on uranium are the spins alone, without the orbital moments that spin–orbit coupling brings. The real moments on uranium, and their order, may be quite different, and in many such metals they vanish."]}, "run_times": {"this_property": ["Our DFT code, r²SCAN single point with Bader charges (5 atoms, 1,352 k-points, spin-polarised): 60 s on 4 vCPUs (AMD EPYC)."]}}